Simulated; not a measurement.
{"formula": "Sc2Zn3Ge", "space_group": "Fmmm", "property": "magnetic ground state among collinear orders", "method": {"name": "r²SCAN", "program": "dft", "known_error": "On metals with no moment on V to Ni or in an f shell in our tests, it told rightly whether a magnet has a net moment or is an antiferromagnet in 4 of 7, gave moments to 7 of 18 that have no magnetic order, and made weak magnets' moments several times too large. Its competing phases and elements may have used any of our builds. Put on one zero, their energies agreed within 0.13 meV per atom in nine of ten, but about one magnetic run in fifty ended in another state."}, "notes": ["The moments are spins alone, and a site's is that within a sphere whose radius is about 0.4 of its atom's shortest bond.", "A label such as Sc1 counts that element's sites, in the structure's order.", "The polarisation is averaged over about 0.1 eV."], "caution": "Some of these results are doubtful; see the notes after them.", "structure": {"cell": {"a": 6.521, "b": 8.532, "c": 14.752}, "sites": [["Sc", "8f", 0.25, 0.25, 0.25], ["Sc", "8g", 0.2478, 0, 0], ["Zn", "8i", 0, 0, 0.165], ["Zn", "16m", 0, 0.2491, 0.0822], ["Ge", "8i", 0, 0, 0.3337]], "relaxed_in": "r²SCAN", "starting_structure": "a calculated one from the Alexandria database"}, "values": {"magnetic_order": "ferromagnetic", "kind_of_order_is_decided_in_this_method": false, "net_moment_μB_per_formula_unit": 0.47, "magnetisation_T": 0.053, "site_moments_μB": {"Sc1": 0.12, "Sc2": 0.16}, "spin_polarisation_at_fermi_level_percent": 1, "list_of_orders": [{"order": "parallel spins", "energy_meV_per_magnetic_atom": 0}, {"order": "spins opposed in all of the Sc2–Sc2 pairs at 7.38 Å", "energy_meV_per_magnetic_atom": 0.8}, {"order": "no moments", "energy_meV_per_magnetic_atom": 4.2}]}, "ground_state": {"method": "r²SCAN", "program": "dft", "energy_above_hull_meV_per_atom": 49}, "notes_on_the_results": {"notes": ["By their coarse meshes of k-points, the list's energies can be several meV off.", "The magnetic order is undecided, since the lowest states are too close to rank with confidence. One of them has opposed spins and no net moment, and the values are for another. DFT often gives a metal weak moments that the real one lacks, so this one's may not be real.", "This is the lowest state found from 11 collinear starts. The list's distances and energies, per Sc, are from rougher runs with fewer k-points, on the structure relaxed from parallel spins. With the two compared states relaxed and with the full k-points, the best other state lies 1.6 meV per Sc higher."]}}